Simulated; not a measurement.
{"formula": "PdInIrO6", "space_group": "P-31c", "property": "Mössbauer parameters", "of": {"nucleus": "193Ir"}, "method": {"name": "r²SCAN", "program": "dft", "known_error": "These runs use the DFT code's usual PAW data, as the ground state did."}, "notes": ["The hyperfine field rests on the calculated magnetic order, leaves out its orbital and dipolar parts, which can be as large, and isn't given as a value. It has hardly been tested at this nucleus, and may be several times off.", "Spin–orbit coupling is left out, which can move the gradients at and beside In and Ir. In our tests it moved some heavy elements' by next to nothing, and Bi's in Bi₂Se₃ by over half.", "The gradients are those of the magnetic state, whose order, uneven filling of the orbitals or slight distortion can give a site a gradient or an asymmetry that the structure's symmetry forbids.", "The gradient at Ir depends on how its open d shell is filled, which spin–orbit coupling, left out here, can change. In our tests on four salts of Fe with nearly degenerate d orbitals, the splittings were mostly 1.6 to 3 times too large.", "The remaining notes are on the crystal's structure and ground state.", "Without a U, r²SCAN can turn an insulating oxide or halide with moments into a metal.", "The magnetic orders were compared without spin–orbit coupling, which is strong on Ir, and can change which is lowest.", "r²SCAN can give a metal moments that are too large, or that the real one lacks, and can choose the wrong order."], "caution": "The crystal's structure or ground state is in some doubt; see the notes after the results.", "structure": {"cell": {"a": 5.157, "c": 9.037}, "sites": [["Pd", "2c", "1/3", "2/3", 0.25], ["In", "2b", 0, 0, 0], ["Ir", "2d", "2/3", "1/3", 0.25], ["O", "12i", 0.0063, 0.3576, 0.6327]], "relaxed_in": "r²SCAN", "starting_structure": "a calculated one from the Alexandria database"}, "values": {"sites": {"Ir": {"isomer_shift_mm_per_s": 0.0, "quadrupole_splitting_mm_per_s": 3.11, "Vzz_1e21_V_per_m2": 20.2, "asymmetry": 0, "Vzz_axis": "along c", "contact_hyperfine_field_T": null}}}, "ground_state": {"method": "r²SCAN", "program": "dft", "energy_above_hull_meV_per_atom": 106, "magnetic_order": "antiferromagnetic", "kind_of_order_is_decided_in_this_method": false}, "notes_on_the_results": {"notes": ["The parameters are for atoms at rest. Velocities are for the γ ray of 73 keV. The splitting has the sign of eQVzz, for the ground level's tabulated quadrupole moment Q of +751 mb (Stone, IAEA, INDC(NDS)-0833, 2021).", "At Ir the calculation gives a contact hyperfine field of size 49.5 T.", "By Löwdin's projections in the DFT code, Ir's d orbitals hold 6.75 electrons, and dxy + dx²−y² − (dxz + dyz)/2 − dz² is +0.12, with z along the axis of Vzz. These counts move charge from anions to cations, so they compare only between sites with like neighbours, and to about 0.03 electron. A positive imbalance makes Vzz more positive, but uneven p orbitals, which aren't counted, often outweigh it.", "The isomer shift is against Ir metal, from the density at the nucleus by a straight line that is fitted to the measured shifts of 7 sites. So few sites make the known error itself unsure, and five of them are complex ions, which we calculated in salts of our own choice.", "The remaining notes are on the crystal's structure and ground state.", "The magnetic order is undecided, since the lowest states are too close to rank with confidence.", "The Ir ions lie on a symmetry axis and, by a rough count from the net moment, may have their d level partly filled. Uniform strains that split it led to no clearly lower state, but no run started from a Jahn–Teller distortion that alternates from ion to ion. So r²SCAN could have missed a gap that needs such a distortion, or an order of the orbitals or charges."]}, "run_times": {"this_property": ["r²SCAN single point with electric field gradients (18 atoms, 1,183 k-points, spin-polarised): 6.3 min on 4 vCPUs (Intel Xeon).", "r²SCAN single point with electric field gradients on a coarser k-mesh as a check (18 atoms, 600 k-points, spin-polarised): 2.1 min on 4 vCPUs (Intel Xeon).", "r²SCAN single point (18 atoms, 600 k-points, spin-polarised): 79 s on 16 vCPUs (Intel Xeon).", "Together these used 55 vCPU-minutes."]}}